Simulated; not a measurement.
{"formula": "La6FeCoIn2", "space_group": "I4mm", "property": "surface energy and work function", "of": {"face": "(1 0 1)", "terminations": ["Co, with La3In at 1.55 Å and Fe at 2.94 Å beneath it as cut", "La3In, with Fe at 1.64 Å beneath it as cut"]}, "method": {"name": "r²SCAN on a slab", "program": "dft", "known_error": "In our r²SCAN tests, work functions were 0.2 eV too low on average and up to 0.7 (37 faces of 16 crystals), and five elements' mean surface energies within 21% of measurement; compounds' are untested."}, "notes": ["The slab has no spin, so any moment that Co would take up at the face is left out.", "The surface stress is rough: in our test on one face of a metal, it went from 0.8 to 1.9 N/m with the mesh and the thickness.", "The slab's two sides differ, so its energy and stress are their means, and any pair of numbers is in the order of the terminations.", "The slab is bare and stoichiometric. A learned potential (PET-OMat) chose its cut and starting positions, from which r²SCAN relaxed it, with its middle held. A reconstruction may have been missed, and no other thickness was tried.", "The remaining notes are on the crystal's structure and ground state.", "r²SCAN puts the magnetic metals Cr, Fe and Co too low in energy beside many of their compounds, so one that has been made can seem unstable, most of all where that element is among its competing phases."], "values": {"mean_surface_energy_J_per_m2": 0.82, "work_function_eV": [3.43, 2.92], "mean_tensile_surface_stress_averaged_over_directions_N_per_m": 0.2, "outer_atoms_move_out_from_slab_middle_A": [{"Co": -0.33}, {"In": -0.32, "La": -0.1}]}, "structure": {"cell": {"a": 7.485, "c": 10.526}, "sites": [["La", "2a", 0, 0, 0.006], ["La", "2a", 0, 0, 0.5], ["La", "8c", 0.2491, 0.2491, 0.2493], ["Fe", "2a", 0, 0, 0.2288], ["Co", "2a", 0, 0, 0.7468], ["In", "4b", 0, 0.5, 0.4968]], "relaxed_in": "r²SCAN", "starting_structure": "a calculated one from the Alexandria database", "slab": {"atoms": 30, "thickness_A": 18.3, "surface_cell": {"a": 7.46, "b": 7.46, "gamma": 119.8}}}, "ground_state": {"method": "r²SCAN", "program": "dft", "energy_above_hull_meV_per_atom": 121, "magnetic_order": "none"}, "notes_on_the_results": {"notes": ["The cut breaks 12.4 La–In (3.71 to 3.75 Å), 12.4 La–La (3.73 to 3.79 Å) and 6.2 La–Co (2.60 to 2.66 Å) bonds per nm², for the two new faces together.", "Another cut of this face gives 0.82 J/m², as the mean of its two sides."]}, "run_times": {"this_property": ["The learned potential PET-OMat, first guess at the structure, which DFT may not use (10 atoms): 10 s on 4 vCPUs (AMD EPYC).", "The learned potential PET-OMat, screening and relaxations of candidate slabs, 3 runs (at most 112 atoms): from 67 s (1 face) to 5.5 min (12 faces) on 16 vCPUs, summing to 7.7 min.", "r²SCAN relaxation in a fixed cell, 5 runs (30 atoms, 25 k-points, cell with vacuum): from 85 s (8 steps) to 5.4 min (7 steps) on 16 vCPUs (Intel Xeon), summing to 17 min.", "r²SCAN single point, 8 runs: from 36 s to 3.1 min (both of those: 30 atoms, 64 k-points, cell with vacuum) on 16 vCPUs, summing to 14 min.", "Together these used 10 vCPU-hours.", "These runs were for 5 cuts of its faces together."]}}